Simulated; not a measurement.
{"material": "amorphous SiO₂/largely crystalline HfO₂ with an oxide layer of 75% Zr and 25% Ca", "family": "dipole layers between amorphous silica and largely crystalline hafnia", "design": {"dopant": "Zr", "codopant": "Ca", "share": 25}, "added_cations_1e14_per_cm2": {"Ca": 1.81, "Zr": 5.44}, "method": "Learned potentials made this structure. NEP89 quenched the two films, and PET-MAD relaxed them, and then, with every mass set to 25 u, melted the middle of the stack at 5000 K, held it at 3200 K for 4.5 ps, cooled it to 1400 K in 9 ps and then to 100 K, and relaxed it. r²SCAN at 500 eV (PAW, Γ point, dipole correction) then relaxed it for up to 12 steps, towards 0.12 eV/Å. Atoms tagged 0 stayed where the potentials put them, and those tagged 2 moved as one body. The undoped stacks' and crystalline oxides' values were calculated beforehand in the DFT code, with the same PAW files. A threshold shift is the vacuum step of a blank, which is the same stack with a layer of HfO₂, less this stack's.", "check_against_measurements": "This method missed its check: for six elements, differences between mean shifts were 0.32 V off, where 0.25 was allowed and predicting no change gives 0.44. That supports a large change's direction, and not its size. The other quantities are unchecked. No measured shift was compared for Ca. No measured shift was compared for Zr.", "limits": "There is no silicon channel, gate metal or fixed charge, and the layer was put at the interface by hand. The potentials have no explicit long-range electrostatics. PET-MAD's energies favour large dipoles more than r²SCAN's do, so it probably exaggerates differences between layers. The slab's free faces can set its gap. The melt's height is fixed by an assumed volume for each oxide, which the added thickness mostly repeats.", "note": "This is one small glass. Its step scatters from glass to glass by 0.6 to 1.2 V, depending on the layer, so only the mean of many is a prediction. A state's shares are as the DFT code divides it among the atoms, and another division would give other shares.", "zero_of_the_shifts": "The blank only adds HfO₂ to HfO₂, which should shift nothing, yet its vacuum step lies 0.26 ± 0.05 V from that of the stack with no layer, for an unknown cause. So the zero of these shifts is unsure by about that much, and those from the blank were mostly more negative than the measured ones.", "threshold_shift_of_all_cells_V": {"mean": -0.308, "standard_error": 0.065, "cells": 126, "mean_from_the_stack_with_no_layer": -0.053}, "r2SCAN": {"vacuum_step_hafnia_less_silica_eV": -1.343, "slab_gap_eV": 4.026, "highest_filled_state_shares": {"O": 0.94, "Si": 0.04, "Hf": 0.0, "Zr": 0.01, "Ca": 0.01}, "lowest_empty_state_shares": {"O": 0.39, "Si": 0.0, "Hf": 0.58, "Zr": 0.02, "Ca": 0.0}, "threshold_shift_V": -0.053, "largest_force_left_eV_per_angstrom": 0.113, "dopants": {"Ca": {"effective_coordination_number": 3.72, "oxygen_bond_angstrom": 2.301, "share_of_its_oxygens_on_Si": 0.67, "share_of_its_oxygens_on_Hf": 0.22}, "Zr": {"effective_coordination_number": 5.57, "oxygen_bond_angstrom": 2.102, "share_of_its_oxygens_on_Si": 0.32, "share_of_its_oxygens_on_Hf": 0.68}}, "Si_O_Si_bridges": 42, "oxygens_on_one_Si": 12, "O_O_bonds": 0}, "structure_from_the_learned_potentials": {"cell_angstrom": [10.5, 10.5, 29.0], "elements": "O O Si O Si O O O O O Si Si O O O O O O O Si O O Si O O O O O Si O O O O Si O Si O Si O O Si O O O Si O O O Si O Si Si Si Si Si O O O O O O O O O Si Si Si Si O Si O Si O O O Hf O O O O O O O Hf Hf O O O O O Hf Hf O O O O O O Hf Hf O O Hf O Hf O O Hf Hf O Hf Hf O O Hf O Hf O O Hf O O O O O O Hf O Hf O O Hf O O O Hf O Hf Hf O O Hf Hf O O Zr O Zr O O O Ca O Zr O O O O O O O O Ca Zr Zr Zr", "tags": "1110110010000111110001001100101010111010100110110100000000110000011111112122121211122221112122111121111112211221122212222121222211221112112221121111111111111111111111", "positions_angstrom": [[3.026, 3.659, 11.741], [10.229, 4.609, 9.513], [1.273, 0.698, 9.307], [2.556, 7.418, 8.71], [0.217, 3.557, 14.419], [9.03, 0.811, 13.443], [2.048, 0.667, 7.883], [3.734, 3.728, 5.949], [1.275, 9.639, 9.803], [0.396, 8.59, 7.665], [4.088, 7.032, 8.359], [5.14, 9.681, 6.83], [4.251, 5.845, 7.272], [0.599, 3.034, 12.979], [3.828, 1.485, 13.144], [8.88, 5.995, 14.573], [0.244, 7.253, 9.888], [0.882, 5.47, 11.686], [7.866, 5.01, 7.56], [4.957, 4.532, 6.634], [5.914, 10.472, 8.032], [8.296, 10.422, 9.167], [1.022, 4.642, 8.523], [4.654, 8.32, 7.569], [8.157, 1.663, 11.013], [6.5, 8.761, 10.132], [7.579, 8.41, 7.861], [7.849, 2.363, 8.299], [10.226, 10.167, 13.708], [9.134, 9.117, 5.788], [9.115, 3.444, 14.775], [1.551, 3.405, 7.611], [7.036, 4.215, 10.019], [1.189, 8.236, 9.013], [5.112, 0.362, 10.911], [10.259, 5.886, 10.58], [7.12, 9.917, 12.35], [7.139, 3.821, 8.379], [8.891, 2.735, 17.786], [9.204, 5.132, 5.417], [2.393, 5.028, 11.205], [6.347, 9.361, 5.755], [3.873, 10.435, 6.157], [2.267, 4.948, 9.548], [5.824, 9.552, 11.383], [7.524, 7.031, 5.674], [6.125, 5.971, 11.795], [10.293, 1.448, 9.258], [2.306, 0.413, 6.299], [2.118, 1.516, 10.389], [7.704, 5.474, 6.012], [7.001, 9.549, 8.855], [0.225, 5.644, 5.805], [2.143, 3.384, 6.069], [7.676, 8.526, 6.235], [5.615, 3.677, 7.85], [6.231, 4.824, 5.605], [2.024, 1.841, 5.566], [4.911, 6.702, 9.681], [7.824, 4.31, 12.66], [0.423, 7.21, 5.349], [0.58, 5.734, 7.398], [1.295, 9.807, 5.633], [1.266, 4.502, 5.24], [0.193, 8.676, 6.073], [4.834, 6.834, 11.297], [7.444, 5.146, 11.323], [8.679, 1.438, 9.452], [8.723, 6.085, 11.037], [8.077, 4.628, 14.253], [6.541, 1.822, 13.133], [7.748, 0.946, 12.466], [9.113, 6.951, 21.925], [5.512, 2.956, 18.335], [7.363, 9.703, 23.699], [5.616, 8.414, 23.319], [5.852, 8.029, 17.826], [2.118, 4.431, 21.735], [5.65, 0.121, 18.136], [3.867, 2.021, 23.758], [4.069, 2.947, 15.472], [3.504, 0.134, 15.799], [6.033, 9.89, 15.023], [9.12, 3.172, 23.323], [0.365, 0.587, 22.225], [5.621, 4.422, 21.739], [0.369, 2.021, 23.752], [0.944, 0.893, 17.528], [0.361, 0.431, 20.151], [7.518, 3.058, 19.863], [9.114, 8.415, 23.318], [9.237, 9.744, 19.585], [3.861, 9.705, 23.693], [7.365, 7.263, 23.746], [4.174, 8.185, 19.786], [3.669, 0.704, 20.172], [3.992, 5.231, 19.883], [6.462, 2.012, 16.205], [7.365, 5.832, 22.219], [4.976, 9.505, 16.595], [7.34, 0.394, 20.084], [0.1, 8.367, 19.423], [5.828, 9.343, 19.671], [0.593, 3.063, 19.668], [2.045, 8.502, 19.857], [3.862, 7.265, 23.745], [3.865, 4.46, 23.691], [1.988, 1.363, 19.279], [5.542, 3.875, 16.476], [0.361, 9.706, 23.69], [3.864, 5.834, 22.219], [7.62, 6.842, 18.241], [1.078, 4.971, 17.519], [7.369, 2.019, 23.76], [3.866, 0.587, 22.231], [0.367, 4.462, 23.687], [5.896, 4.348, 19.705], [5.619, 9.673, 21.741], [2.116, 6.953, 21.921], [5.62, 3.169, 23.326], [2.118, 1.701, 21.937], [7.43, 5.657, 20.082], [5.615, 6.947, 21.929], [0.913, 4.924, 14.974], [2.113, 9.677, 21.735], [9.118, 4.426, 21.736], [2.118, 3.173, 23.321], [5.618, 1.698, 21.944], [9.853, 1.411, 16.597], [0.849, 7.85, 16.294], [9.116, 1.701, 21.939], [7.367, 0.584, 22.232], [0.041, 10.373, 15.346], [9.075, 5.442, 17.97], [4.947, 8.3, 12.001], [2.114, 8.417, 23.315], [2.686, 3.041, 18.265], [7.152, 1.651, 18.349], [0.364, 5.836, 22.214], [7.37, 4.459, 23.694], [9.109, 9.676, 21.739], [9.32, 4.08, 19.523], [1.902, 4.731, 19.43], [0.366, 7.266, 23.741], [3.405, 6.214, 11.693], [4.137, 6.76, 18.045], [3.826, 5.181, 16.727], [10.205, 6.271, 16.314], [1.065, 0.15, 12.959], [3.527, 8.106, 16.618], [6.687, 4.644, 15.059], [7.868, 8.174, 14.436], [6.035, 5.495, 17.93], [2.035, 1.784, 12.34], [8.698, 0.166, 17.801], [9.665, 8.724, 13.479], [2.272, 6.77, 18.876], [0.234, 5.556, 20.168], [8.526, 7.563, 16.644], [2.402, 9.779, 18.412], [7.643, 8.369, 19.597], [0.842, 2.526, 15.553], [5.049, 2.44, 11.352], [5.151, 1.305, 14.624], [1.786, 9.592, 16.47], [2.315, 3.838, 16.408]]}, "structure_after_r2SCAN": {"cell_angstrom": [10.5, 10.5, 29.0], "elements": "O O Si O Si O O O O O Si Si O O O O O O O Si O O Si O O O O O Si O O O O Si O Si O Si O O Si O O O Si O O O Si O Si Si Si Si Si O O O O O O O O O Si Si Si Si O Si O Si O O O Hf O O O O O O O Hf Hf O O O O O Hf Hf O O O O O O Hf Hf O O Hf O Hf O O Hf Hf O Hf Hf O O Hf O Hf O O Hf O O O O O O Hf O Hf O O Hf O O O Hf O Hf Hf O O Hf Hf O O Zr O Zr O O O Ca O Zr O O O O O O O O Ca Zr Zr Zr", "tags": "1110110010000111110001001100101010111010100110110100000000110000011111112122121211122221112122111121111112211221122212222121222211221112112221121111111111111111111111", "positions_angstrom": [[2.877, 3.712, 11.803], [10.227, 4.609, 9.515], [1.277, 0.698, 9.308], [2.556, 7.418, 8.71], [-0.003, 3.658, 14.288], [8.788, 0.887, 13.532], [2.048, 0.667, 7.883], [3.734, 3.728, 5.949], [1.301, 9.642, 9.803], [0.396, 8.59, 7.665], [4.088, 7.032, 8.359], [5.14, 9.681, 6.83], [4.251, 5.845, 7.272], [0.305, 3.163, 12.819], [3.584, 1.473, 13.051], [8.65, 6.051, 14.478], [0.204, 7.269, 9.854], [0.837, 5.57, 11.68], [7.866, 5.01, 7.56], [4.957, 4.532, 6.634], [5.914, 10.472, 8.032], [8.286, 10.426, 9.182], [1.022, 4.642, 8.523], [4.654, 8.32, 7.569], [8.126, 1.685, 11.01], [6.482, 8.757, 10.124], [7.579, 8.41, 7.861], [7.849, 2.363, 8.299], [10.009, 10.226, 13.643], [9.134, 9.117, 5.788], [8.917, 3.51, 14.777], [1.551, 3.405, 7.611], [7.006, 4.234, 9.992], [1.189, 8.236, 9.013], [5.001, 0.319, 10.815], [10.215, 5.912, 10.556], [7.025, 9.979, 12.308], [7.139, 3.821, 8.379], [8.68, 2.817, 17.656], [9.204, 5.132, 5.417], [2.33, 5.091, 11.217], [6.347, 9.361, 5.755], [3.873, 10.435, 6.157], [2.254, 4.961, 9.56], [5.757, 9.558, 11.34], [7.524, 7.031, 5.674], [6.108, 6.004, 11.794], [10.289, 1.434, 9.278], [2.306, 0.413, 6.299], [2.129, 1.568, 10.356], [7.704, 5.474, 6.012], [7.001, 9.549, 8.855], [0.225, 5.644, 5.805], [2.143, 3.384, 6.069], [7.676, 8.526, 6.235], [5.615, 3.677, 7.85], [6.231, 4.824, 5.605], [2.024, 1.841, 5.566], [4.901, 6.694, 9.683], [7.735, 4.279, 12.615], [0.423, 7.21, 5.349], [0.58, 5.734, 7.398], [1.295, 9.807, 5.633], [1.266, 4.502, 5.24], [0.193, 8.676, 6.073], [4.811, 6.845, 11.294], [7.398, 5.148, 11.297], [8.669, 1.441, 9.462], [8.682, 6.083, 11.017], [7.87, 4.669, 14.199], [6.307, 1.876, 13.006], [7.581, 1.031, 12.443], [8.814, 7.053, 21.785], [5.245, 3.048, 18.183], [7.064, 9.806, 23.559], [5.317, 8.517, 23.179], [5.533, 8.097, 17.721], [1.819, 4.533, 21.595], [5.411, 0.2, 17.933], [3.568, 2.123, 23.618], [3.808, 3.038, 15.342], [3.304, 0.237, 15.744], [5.782, 9.951, 14.853], [8.821, 3.274, 23.183], [0.066, 0.689, 22.085], [5.322, 4.525, 21.598], [0.07, 2.123, 23.612], [0.704, 1.07, 17.374], [0.033, 0.536, 20.014], [7.25, 3.171, 19.696], [8.815, 8.518, 23.178], [8.923, 9.85, 19.449], [3.562, 9.807, 23.553], [7.066, 7.365, 23.606], [3.841, 8.291, 19.652], [3.425, 0.783, 20.026], [3.714, 5.341, 19.751], [6.235, 2.13, 16.066], [7.066, 5.934, 22.079], [4.751, 9.541, 16.428], [7.037, 0.52, 19.932], [-0.262, 8.422, 19.376], [5.477, 9.483, 19.527], [0.327, 3.137, 19.579], [1.687, 8.528, 19.767], [3.563, 7.367, 23.605], [3.566, 4.562, 23.551], [1.693, 1.44, 19.165], [5.264, 3.982, 16.347], [0.062, 9.808, 23.55], [3.565, 5.936, 22.079], [7.315, 6.95, 18.13], [0.758, 4.979, 17.42], [7.07, 2.121, 23.62], [3.567, 0.689, 22.091], [0.068, 4.564, 23.546], [5.618, 4.436, 19.564], [5.32, 9.776, 21.6], [1.817, 7.056, 21.781], [5.321, 3.271, 23.186], [1.819, 1.803, 21.797], [7.109, 5.778, 19.956], [5.316, 7.049, 21.789], [0.685, 5.01, 14.877], [1.814, 9.779, 21.595], [8.819, 4.528, 21.596], [1.819, 3.275, 23.181], [5.319, 1.8, 21.804], [9.608, 1.52, 16.412], [0.545, 7.932, 16.303], [8.817, 1.804, 21.799], [7.068, 0.686, 22.092], [-0.086, 10.426, 15.248], [8.774, 5.542, 17.865], [4.917, 8.308, 12.001], [1.815, 8.519, 23.174], [2.437, 3.127, 18.19], [6.903, 1.757, 18.179], [0.065, 5.938, 22.073], [7.071, 4.562, 23.554], [8.81, 9.779, 21.599], [9.064, 4.161, 19.383], [1.627, 4.8, 19.317], [0.067, 7.368, 23.601], [3.382, 6.237, 11.696], [3.832, 6.841, 17.95], [3.523, 5.263, 16.626], [9.932, 6.346, 16.243], [0.765, 0.248, 12.783], [3.22, 8.216, 16.526], [6.446, 4.709, 14.934], [7.626, 8.215, 14.268], [5.751, 5.578, 17.786], [1.791, 1.878, 12.292], [8.455, 0.271, 17.627], [9.462, 8.781, 13.406], [1.954, 6.835, 18.748], [-0.05, 5.638, 20.035], [8.213, 7.635, 16.52], [1.994, 9.858, 18.368], [7.307, 8.51, 19.458], [0.676, 2.57, 15.327], [4.754, 2.381, 11.213], [4.911, 1.377, 14.527], [1.548, 9.659, 16.401], [2.051, 3.881, 16.313]]}, "run_times": ["melt and quench of 2 cells with the learned potential PET-MAD, 64 runs (166 atoms): 1,982 to 6,646 s each on 4 vCPUs (AMD EPYC, Intel Xeon).", "r²SCAN relaxation, 126 runs (166 atoms): 110 to 870 s each on 16 vCPUs (AMD EPYC, Intel Xeon).", "HSE06 single point, 4 runs (166 atoms): 451 to 991 s each on 16 vCPUs (AMD EPYC, Intel Xeon)."]}